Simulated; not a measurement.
{"formula": "C20H22Br2N2O2", "space_group": "P-1", "property": "Bader charges", "method": {"name": "r²SCAN+rVV10, with Bader's analysis of the density", "program": "our DFT code", "known_error": "In our tests on over 100 crystals, our DFT code's and VASP's mean charges of an element differed by 0.01 e in the median, and by about 0.3 e at most, in perchlorates, where our DFT code's match a calculation with all the electrons."}, "notes": ["Sites are numbered by element in the order of the structure's list, and are given only where an element's atoms differ by 0.05 e or more.", "A Bader charge is not an oxidation state: in a salt it's usually smaller, and in an alloy it also counts how the atoms share the space.", "Our own script averages the atoms' charges, and gives any maximum of the density on a bond between two like atoms of a non-metal or metalloid to those atoms.", "The remaining notes are on the crystal's structure and ground state.", "In a crystal of molecules, the gap in r²SCAN+rVV10 was typically 35 to 45% narrower than by G₀W₀ in our tests."], "values": {"mean_charges_e": {"C": 0.11, "H": 0.2, "O": -1.23, "N": -1.34, "Br": -0.74}, "charges_of_unlike_sites_e": {"C1": 0.28, "C2": 0.38, "C3": 0.5, "C4": 0.02, "C5": 0.02, "C6": -0.01, "C7": -0.02, "C8": -0.02, "C9": -0.02, "C10": -0.04, "H1": 0.16, "H2": 0.17, "H3": 0.14, "H4": 0.09, "H5": 0.13, "H6": 0.12, "H7": 0.58, "H8": 0.09, "H9": 0.1, "H10": 0.06, "H11": 0.58}, "mean_basin_volumes_Å3": {"C": 10.3, "H": 5.1, "O": 20.3, "N": 11.0, "Br": 39.9}}, "structure": {"cell": {"a": 7.362, "b": 8.013, "c": 9.119, "alpha": 109.45, "beta": 106.61, "gamma": 99.13}, "sites": [["C", "2i", 0.0676, 0.0251, 0.4562], ["C", "2i", 0.0949, 0.1778, 0.8401], ["C", "2i", 0.1089, 0.869, 0.7477], ["C", "2i", 0.1958, 0.2102, 1.0018], ["C", "2i", 0.2156, 0.8937, 0.9109], ["C", "2i", 0.2587, 0.0686, 0.0433], ["C", "2i", 0.2785, 0.7482, 0.9447], ["C", "2i", 0.3616, 0.0925, 0.2083], ["C", "2i", 0.3796, 0.7761, 0.1065], ["C", "2i", 0.4196, 0.9481, 0.238], ["H", "2i", 0.0394, 0.2786, 0.7993], ["H", "2i", 0.0688, 0.7384, 0.6423], ["H", "2i", 0.1553, 0.1694, 0.5218], ["H", "2i", 0.165, 0.9356, 0.4476], ["H", "2i", 0.2243, 0.3445, 0.0993], ["H", "2i", 0.2487, 0.6178, 0.8423], ["H", "2i", 0.3185, 0.4808, 0.589], ["H", "2i", 0.3965, 0.2253, 0.3098], ["H", "2i", 0.4314, 0.6671, 0.1344], ["H", "2i", 0.4996, 0.9669, 0.365], ["H", "2i", 0.5003, 0.4147, 0.6448], ["O", "2i", 0.3776, 0.4244, 0.6637], ["N", "2i", 0.051, 0.0065, 0.7157], ["Br", "2i", 0.2005, 0.5918, 0.387]], "relaxed_in": "r²SCAN+rVV10", "starting_structure": "a measured one from the Crystallography Open Database"}, "ground_state": {"method": "r²SCAN+rVV10", "program": "our DFT code", "energy_above_hull_meV_per_atom": 168, "magnetic_order": "none"}, "run_times": {"this_property": ["Our DFT code, r²SCAN+rVV10 single point with Bader charges (48 atoms, 100 k-points): 31 s on 16 vCPUs (AMD EPYC)."]}}